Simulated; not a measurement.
{"formula": "TiVMo6", "space_group": "P4/mmm", "property": "relaxed structure and formation energy", "method": {"name": "r²SCAN", "program": "dft", "known_error": "On alloys and other crystals with few anions or none in our tests, it missed measured formation enthalpies by 0.05 eV per atom and volumes by 1.5% on average. Its competing phases and elements may have used any of our builds. Put on one zero, their energies agreed within 0.13 meV per atom in nine of ten, but about one magnetic run in fifty ended in another state."}, "notes": ["A learned potential took the relaxation's first steps, and DFT finished it. No distortion of lower symmetry was looked for, except any that an order of spins or orbitals brings, so the crystal may be unstable against one.", "The hull is built from a list of measured and predicted phases of these elements, in the same method. Most of those were relaxed by a learned potential and then loosely by DFT, which in a few left the potential's cell as it was.", "In our tests the cohesive energies of 22 transition metals missed by 0.4 eV per atom on average, and a compound carries its elements' errors in proportion.", "The states at the Fermi level are averaged over about 0.1 eV.", "A label such as Mo1 counts that element's sites, in the structure's order.", "The formation energy is relative to ω-Ti (lower in r²SCAN than its usual form), bcc V and bcc Mo.", "Our list of phases has no other structure of this formula, so none was compared."], "structure": {"cell": {"a": 4.422, "c": 6.248}, "sites": [["Ti", "1a", 0, 0, 0], ["V", "1d", 0.5, 0.5, 0.5], ["Mo", "1b", 0, 0, 0.5], ["Mo", "1c", 0.5, 0.5, 0], ["Mo", "4i", 0, 0.5, 0.2535]], "relaxed_in": "r²SCAN", "before_relaxation": {"source": "a calculated one from the Open Quantum Materials Database", "space_group": "P4/mmm", "cell": {"a": 4.433, "c": 6.275}, "sites": [["Ti", "1a", 0, 0, 0], ["V", "1d", 0.5, 0.5, 0.5], ["Mo", "1b", 0, 0, 0.5], ["Mo", "1c", 0.5, 0.5, 0], ["Mo", "4i", 0, 0.5, 0.2533]]}}, "values": {"formation_energy_eV_per_atom": -0.108, "energy_above_hull_meV_per_atom": 26, "cohesive_energy_eV_per_atom": 5.5, "band_gap_eV": 0.0, "states_at_fermi_level_per_eV_per_atom": 0.55, "unenhanced_sommerfeld_coefficient_mJ_per_K2_per_mol_of_atoms": 1.29, "density_g_per_cm3": 9.17, "volume_Å3_per_atom": 15.27, "magnetic_order": "none", "dimensions_of_bonding": 3, "is_polar": false, "nearest_neighbours_Å": {"Mo–Mo": 2.69, "V–Mo": 2.69, "Ti–Mo": 2.72}, "neighbours": {"Ti": "14 Mo (8 at 2.72, 2 at 3.12 and 4 at 3.13 Å)", "V": "14 Mo (8 at 2.69, 2 at 3.12 and 4 at 3.13 Å)", "Mo1": "8 Mo at 2.69 Å, 2 Ti at 3.12 Å and 4 V at 3.13 Å", "Mo2": "8 Mo at 2.72 Å, 2 V at 3.12 Å and 4 Ti at 3.13 Å", "Mo3": "2 V at 2.69 Å, 10 Mo (4 at 2.69 to 2.72 and 6 at 3.08 to 3.17 Å) and 2 Ti at 2.72 Å"}, "lowest_mixture_of_other_formulas": [{"formula": "TiMo4", "space_group": "R-3m", "share_of_atoms": 0.625, "formation_energy_eV_per_atom": -0.137, "structure_is_from": "OQMD"}, {"formula": "VMo2", "space_group": "I4/mmm", "share_of_atoms": 0.375, "formation_energy_eV_per_atom": -0.131, "structure_is_from": "Alexandria"}], "energy_above_that_mixture_meV_per_atom": 26}, "notes_on_the_results": {"notes": ["The relaxed crystal is itself among the listed phases, one from OQMD.", "No lower state came from starting with parallel or opposed spins."]}, "run_times": {"relaxation_and_ground_state": ["The learned potential PET-OMat, first guess at the structure, which DFT may not use (8 atoms): 10 s on 4 vCPUs (AMD EPYC).", "r²SCAN single point, 9 runs: from 6 s (8 atoms, 256 k-points, light settings) to 30 s (16 atoms, 128 k-points, spin-polarised, light settings) on 4 vCPUs (AMD EPYC), summing to 2.4 min.", "r²SCAN single point (16 atoms, 128 k-points, spin-polarised, light settings): 10 s on 16 vCPUs (AMD EPYC).", "r²SCAN relaxation (8 atoms, 294 k-points, 5 steps): 14 s on 4 vCPUs (AMD EPYC).", "r²SCAN relaxation (8 atoms, 720 k-points, 4 steps): 10 s on 16 vCPUs (AMD EPYC).", "r²SCAN single point with band energies (8 atoms, 392 k-points, bands at 186 k-points): 17 s on 4 vCPUs (AMD EPYC).", "Together these used 18 vCPU-minutes."]}}